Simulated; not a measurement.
{"series": "CH2NH2*, on the clean faces of conductors", "what_changes": "the face", "about": "These values are gathered from the members' own records, and the series may have further members that aren't given here. A pair of members is compared in the methods that have both. The methods disagree on it if two put it in opposite orders, each by more than any stated margin, and it's otherwise too close to tell if one is within that margin. Signs are counted likewise. A percentage is null where the mean size is within the margin. Agreement between methods doesn't show that they're right.", "quantities": [{"quantity": "the energy of CH4(g) + NH3(g) → CH2NH2* + 1.5 H2(g), in eV", "methods_and_checks": ["Plane-wave PAW DFT. rev-vdW-DF2 made the structures and vibrations, from starts that learned potentials proposed, and r²SCAN+rVV10, optB88-vdW and RPBE are single points on those structures. optB88-vdW is close kin to rev-vdW-DF2, so their agreement shows little, and RPBE has no dispersion, so it binds large fragments too weakly. A star marks what is adsorbed. Each fragment is alone in its cell on a clean face, where a film that grows is crowded and rough. Energies are electronic, with no zero-point energy unless they say so. Against 9 binding energies of H, O and small molecules on Ru, Rh and Ir, derived from measurements, the mean absolute error was 0.33 eV (29% of the mean size) in rev-vdW-DF2, 0.49 (43%) in r²SCAN+rVV10, 0.33 (29%) in optB88-vdW and 0.29 (25%) in RPBE. In rev-vdW-DF2, all of them were too strong. RPBE's error is mostly that of NH₃ and two alkanes, which it binds too weakly or not at all. In rev-vdW-DF2, 7 differences between them of over 0.2 eV (0.61 on average) were 25% off, and 100% had the right sign. So rev-vdW-DF2 missed our pass mark (0.2 eV and 25%, with differences under 50% off and 85% right in sign). Trends between faces are barely tested. No measured case had a halogen, a precursor or a large ligand, or was on Mo or a compound."], "members": [{"member": "Al₃Sc(111)", "rev-vdW-DF2": 0.45, "r²SCAN+rVV10": 0.51, "optB88-vdW": 0.42, "RPBE": 1.21}, {"member": "Al₃Ta(110)", "rev-vdW-DF2": 0.31, "r²SCAN+rVV10": 0.4, "optB88-vdW": 0.25, "RPBE": 0.93}, {"member": "Al₃Ti(110)", "rev-vdW-DF2": 0.52, "r²SCAN+rVV10": 0.59, "optB88-vdW": 0.47, "RPBE": 1.15}, {"member": "C49-TiSi₂(021)", "rev-vdW-DF2": -0.01, "r²SCAN+rVV10": 0.0, "optB88-vdW": 0.0, "RPBE": 0.84}, {"member": "C54-TiSi₂(111)", "rev-vdW-DF2": 0.67, "r²SCAN+rVV10": 0.75, "optB88-vdW": 0.66, "RPBE": 1.39}, {"member": "C54-TiSi₂(131)", "rev-vdW-DF2": 0.03, "r²SCAN+rVV10": 0.06, "optB88-vdW": -0.01, "RPBE": 0.83}, {"member": "Co(0001)", "rev-vdW-DF2": 0.57, "r²SCAN+rVV10": 0.68, "optB88-vdW": 0.63, "RPBE": 1.62}, {"member": "CoAl(110)", "rev-vdW-DF2": 0.46, "r²SCAN+rVV10": 0.44, "optB88-vdW": 0.54, "RPBE": 1.37}, {"member": "CoSi(100)", "rev-vdW-DF2": 0.22, "r²SCAN+rVV10": 0.19, "optB88-vdW": 0.21, "RPBE": 1.0}, {"member": "CoSi₂(110)", "rev-vdW-DF2": 0.18, "r²SCAN+rVV10": 0.15, "optB88-vdW": 0.14, "RPBE": 1.02}, {"member": "CoSi₂(111)", "rev-vdW-DF2": 0.79, "r²SCAN+rVV10": 0.66, "optB88-vdW": 0.82, "RPBE": 1.58}, {"member": "CsCl-type RuSi(110)", "rev-vdW-DF2": 0.63, "r²SCAN+rVV10": 0.74, "optB88-vdW": 0.67, "RPBE": 1.52}, {"member": "Cu(111)", "rev-vdW-DF2": 1.34, "r²SCAN+rVV10": 1.3, "optB88-vdW": 1.32, "RPBE": 2.18}, {"member": "D0₂₃-ZrAl₃(110)", "rev-vdW-DF2": 0.06, "r²SCAN+rVV10": 0.1, "optB88-vdW": 0.02, "RPBE": 0.7}, {"member": "HfN(100)", "rev-vdW-DF2": 0.11, "r²SCAN+rVV10": -0.01, "optB88-vdW": -0.03, "RPBE": 0.85}, {"member": "HfSi(210)", "rev-vdW-DF2": 0.49, "r²SCAN+rVV10": 0.59, "optB88-vdW": 0.48, "RPBE": 1.38}, {"member": "Ir(111)", "rev-vdW-DF2": -0.16, "r²SCAN+rVV10": -0.22, "optB88-vdW": -0.13, "RPBE": 0.82}, {"member": "IrAl(110)", "rev-vdW-DF2": 0.35, "r²SCAN+rVV10": 0.37, "optB88-vdW": 0.35, "RPBE": 1.16}, {"member": "IrSi(011)", "rev-vdW-DF2": 0.23, "r²SCAN+rVV10": 0.11, "optB88-vdW": 0.3, "RPBE": 1.09}, {"member": "MnP-type RhSi(011)", "rev-vdW-DF2": 0.42, "r²SCAN+rVV10": 0.43, "optB88-vdW": 0.42, "RPBE": 1.22}, {"member": "Mo(110)", "rev-vdW-DF2": -0.1, "r²SCAN+rVV10": -0.09, "optB88-vdW": -0.06, "RPBE": 0.83}, {"member": "Mo(111)", "rev-vdW-DF2": 0.05, "r²SCAN+rVV10": 0.02, "optB88-vdW": 0.05, "RPBE": 0.92}, {"member": "Mo(321)", "rev-vdW-DF2": -0.26, "r²SCAN+rVV10": -0.31, "optB88-vdW": -0.26, "RPBE": 0.48}, {"member": "Mo₃Si(110)", "rev-vdW-DF2": 0.24, "r²SCAN+rVV10": 0.32, "optB88-vdW": 0.24, "RPBE": 1.05}, {"member": "Mo₅Si₃(110)", "rev-vdW-DF2": 0.29, "r²SCAN+rVV10": 0.4, "optB88-vdW": 0.28, "RPBE": 1.19}, {"member": "NbSi₂(10-12)", "rev-vdW-DF2": 0.12, "r²SCAN+rVV10": 0.15, "optB88-vdW": 0.1, "RPBE": 0.99}, {"member": "Ni(111)", "rev-vdW-DF2": 0.52, "r²SCAN+rVV10": 0.66, "optB88-vdW": 0.5, "RPBE": 1.46}, {"member": "NiAl(100)", "rev-vdW-DF2": -0.49, "r²SCAN+rVV10": -0.51, "optB88-vdW": -0.55, "RPBE": 0.24}, {"member": "NiAl(110)", "rev-vdW-DF2": 0.89, "r²SCAN+rVV10": 0.89, "optB88-vdW": 0.88, "RPBE": 1.7}, {"member": "NiSi(010)", "rev-vdW-DF2": -0.34, "r²SCAN+rVV10": -0.48, "optB88-vdW": -0.31, "RPBE": 0.56}, {"member": "NiSi(111)", "rev-vdW-DF2": -0.06, "r²SCAN+rVV10": -0.11, "optB88-vdW": -0.06, "RPBE": 0.72}, {"member": "NiSi₂(111)", "rev-vdW-DF2": 0.56, "r²SCAN+rVV10": 0.58, "optB88-vdW": 0.52, "RPBE": 1.16}, {"member": "Ni₂Al₃(10-11)", "rev-vdW-DF2": -0.31, "r²SCAN+rVV10": -0.3, "optB88-vdW": -0.37, "RPBE": 0.35}, {"member": "Pt(111)", "rev-vdW-DF2": 0.0, "r²SCAN+rVV10": -0.1, "optB88-vdW": 0.02, "RPBE": 0.98}, {"member": "PtSi(011)", "rev-vdW-DF2": 0.18, "r²SCAN+rVV10": 0.08, "optB88-vdW": 0.19, "RPBE": 0.84}, {"member": "Rh(111)", "rev-vdW-DF2": 0.11, "r²SCAN+rVV10": 0.1, "optB88-vdW": 0.11, "RPBE": 1.07}, {"member": "RhAl(110)", "rev-vdW-DF2": 0.63, "r²SCAN+rVV10": 0.69, "optB88-vdW": 0.62, "RPBE": 1.44}, {"member": "Ru(0001)", "rev-vdW-DF2": 0.06, "r²SCAN+rVV10": 0.05, "optB88-vdW": 0.15, "RPBE": 1.11}, {"member": "Ru(10-11)", "rev-vdW-DF2": -0.11, "r²SCAN+rVV10": -0.15, "optB88-vdW": -0.03, "RPBE": 0.91}, {"member": "Ru(10-15)", "rev-vdW-DF2": -0.31, "r²SCAN+rVV10": -0.33, "optB88-vdW": -0.29, "RPBE": 0.55}, {"member": "RuAl(100)", "rev-vdW-DF2": 0.15, "r²SCAN+rVV10": 0.32, "optB88-vdW": 0.07, "RPBE": 0.77}, {"member": "RuAl(110)", "rev-vdW-DF2": 0.28, "r²SCAN+rVV10": 0.32, "optB88-vdW": 0.31, "RPBE": 1.13}, {"member": "ScSi(010)", "rev-vdW-DF2": 0.33, "r²SCAN+rVV10": 0.39, "optB88-vdW": 0.23, "RPBE": 0.99}, {"member": "TaSi₂(10-12)", "rev-vdW-DF2": 0.06, "r²SCAN+rVV10": 0.06, "optB88-vdW": 0.05, "RPBE": 0.95}, {"member": "TiN(100)", "rev-vdW-DF2": 0.86, "r²SCAN+rVV10": 0.81, "optB88-vdW": 0.75, "RPBE": 1.65}, {"member": "TiSi(210)", "rev-vdW-DF2": 0.5, "r²SCAN+rVV10": 0.59, "optB88-vdW": 0.51, "RPBE": 1.41}, {"member": "Ti₅Si₃(0001)", "note": "It has no spin in r²SCAN+rVV10, which would make the slab a stronger magnet. Its energy includes rev-vdW-DF2's change with spin less the clean slab's, of -0.02 eV. It had the program's warning on its electronic state: unconfirmed state.", "rev-vdW-DF2": -0.83, "r²SCAN+rVV10": -0.82, "optB88-vdW": -0.78, "RPBE": 0.2}, {"member": "W(110)", "rev-vdW-DF2": -0.24, "r²SCAN+rVV10": -0.31, "optB88-vdW": -0.17, "RPBE": 0.68}, {"member": "ZrSi₂(021)", "rev-vdW-DF2": -0.15, "r²SCAN+rVV10": -0.14, "optB88-vdW": -0.15, "RPBE": 0.68}, {"member": "hexagonal MoSi₂(10-11)", "note": "It moves an atom of the slab by 0.87 Å, so it doesn't simply lie on the face as that was cut.", "rev-vdW-DF2": 0.27, "r²SCAN+rVV10": 0.21, "optB88-vdW": 0.26, "RPBE": 1.14}, {"member": "tetragonal MoSi₂(110)", "rev-vdW-DF2": 0.41, "r²SCAN+rVV10": 0.57, "optB88-vdW": 0.36, "RPBE": 1.23}, {"member": "tetragonal MoSi₂(112)", "rev-vdW-DF2": 0.35, "r²SCAN+rVV10": 0.4, "optB88-vdW": 0.34, "RPBE": 1.02}, {"member": "tetragonal WSi₂(112)", "rev-vdW-DF2": 0.29, "r²SCAN+rVV10": 0.33, "optB88-vdW": 0.29, "RPBE": 0.97}, {"member": "β-Mo₂N(001)", "note": "It had the program's warning on its electronic state: density in vacuum.", "rev-vdW-DF2": -0.05, "r²SCAN+rVV10": -0.03, "optB88-vdW": -0.09, "RPBE": 0.88}, {"member": "γ-TiAl(110)", "rev-vdW-DF2": 0.61, "r²SCAN+rVV10": 0.7, "optB88-vdW": 0.55, "RPBE": 1.23}, {"member": "δ-Ni₂Si(100)", "rev-vdW-DF2": 0.43, "r²SCAN+rVV10": 0.42, "optB88-vdW": 0.44, "RPBE": 1.24}, {"member": "ε-TaN(10-11)", "rev-vdW-DF2": -0.61, "r²SCAN+rVV10": -0.64, "optB88-vdW": -0.63, "RPBE": 0.32}, {"member": "η₂-CuAl(001)", "rev-vdW-DF2": -0.19, "r²SCAN+rVV10": -0.12, "optB88-vdW": -0.29, "RPBE": 0.53}, {"member": "θ-CuAl₂(001)", "rev-vdW-DF2": 0.3, "r²SCAN+rVV10": 0.39, "optB88-vdW": 0.23, "RPBE": 0.92}, {"member": "θ-CuAl₂(101)", "rev-vdW-DF2": 0.55, "r²SCAN+rVV10": 0.54, "optB88-vdW": 0.5, "RPBE": 1.3}], "agreement": {"margin": 0.05, "all methods but RPBE": {"on_each_member's_sign": {"agree": 50, "disagree": 0, "too_close_to_tell": 10}, "on_each_pair's_order": {"agree": 1492, "disagree": 33, "too_close_to_tell": 245}}, "all methods": {"on_each_member's_sign": {"agree": 37, "disagree": 16, "too_close_to_tell": 7}, "on_each_pair's_order": {"agree": 1376, "disagree": 126, "too_close_to_tell": 268}}, "r²SCAN+rVV10 against rev-vdW-DF2": {"on_each_member's_sign": {"agree": 53, "disagree": 0, "too_close_to_tell": 7}, "on_each_pair's_order": {"agree": 1558, "disagree": 7, "too_close_to_tell": 205}, "mean_difference": 0.0123, "mean_absolute_difference_as_percent_of_the_mean_size": 16.3, "mean_absolute_difference_in_changes_between_members_as_percent_of_their_mean_size": 18.8}, "optB88-vdW against rev-vdW-DF2": {"on_each_member's_sign": {"agree": 51, "disagree": 0, "too_close_to_tell": 9}, "on_each_pair's_order": {"agree": 1561, "disagree": 7, "too_close_to_tell": 202}, "mean_difference": -0.0102, "mean_absolute_difference_as_percent_of_the_mean_size": 10.3, "mean_absolute_difference_in_changes_between_members_as_percent_of_their_mean_size": 12.3}, "RPBE against rev-vdW-DF2": {"on_each_member's_sign": {"agree": 41, "disagree": 14, "too_close_to_tell": 5}, "on_each_pair's_order": {"agree": 1448, "disagree": 85, "too_close_to_tell": 237}, "mean_difference": 0.817, "mean_absolute_difference_as_percent_of_the_mean_size": 232.3, "mean_absolute_difference_in_changes_between_members_as_percent_of_their_mean_size": 31.5}}}]}